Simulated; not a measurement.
{"step": "Al(N(CH3)2)(acac)* → Al(N(CH3)2)* + acac*", "abbreviations": {"acac": "acetylacetonate, C5H7O2"}, "face": "RhAl(110)", "about": "Part of a network of reactions for the thermal atomic layer deposition of RhAl on itself. The slab was cut from the crystal at rev-vdW-DF2's lattice (a = 2.990 Å), and is 6.4 Å thick, with its lowest 50% of atoms held and Al and Rh outermost. In rev-vdW-DF2 it had the lowest surface energy of 8 endings of 5 low-index faces that aren't polar, each in its smallest cell, at chemical potentials midway between those of the film's equilibria with its two neighbouring solids. In rev-vdW-DF2's tests of this slab with Cl, CO and an adatom, a finer k-mesh than the energies' moved an energy of adsorption by up to 0.04 eV (2.3%), a wider cell (where the site was the same) by 0.009 eV (0.5%), and more held layers by 0.06 eV (3.7%), where the percentages are of those energies' mean size.", "method": "Plane-wave PAW DFT in our DFT code. rev-vdW-DF2 made the structures and vibrations, from starts that learned potentials proposed, and r²SCAN+rVV10, optB88-vdW and RPBE are single points on those structures. optB88-vdW is close kin to rev-vdW-DF2, so their agreement shows little, and RPBE has no dispersion, so it binds large fragments too weakly. A star marks what is adsorbed. Each fragment is alone in its cell on a clean face, where a film that grows is crowded and rough. Energies are electronic, with no zero-point energy unless they say so. The slab is Al56Rh56, with its lowest 56 atoms held, in a cell of 1.77 nm² by 25 Å, with a dipole correction. Its k-mesh is 2×2 shifted for structures and 2×2 shifted for energies, which are extrapolated from a Gaussian smearing of 0.2 eV. Each energy had a search for lower electronic states. rev-vdW-DF2's also tested for a magnet, and the other methods have spin only where it found one. Wavenumbers are with the slab held still, so by the reduced mass the stretch of a bond to one of its atoms is too low, by up to about half where that atom is much the lighter. Reactants and products are each at their lowest found, and apart, from runs that aren't among those timed here. Atoms count as bonded within 1.22 times the sum of their covalent radii plus 0.1 Å, and hollows of different stacking aren't told apart.", "search": "The learned potential PET-MAD began 32 scans, and refined the lowest, which it also tried at 24 other places. Another learned potential climbed from 32 copies of the lowest tops. DFT tried 2 of the lowest paths, and a lower one may exist. Moves between sites and conformers are taken to be faster than the step. One calculator jumped between all these structures, which is the likely cause of any warning on its trajectory's energy.", "known_errors": ["Against 15 barriers of small molecules on Ru, Rh, Ir and NiAl, derived from measurements (three are those of functionals that match molecular beams, one of them RPBE), the mean absolute error was 0.41 eV (46% of the mean size) in rev-vdW-DF2, 0.50 (55%) in r²SCAN+rVV10, 0.35 (39%) in optB88-vdW and 0.16 (18%) in RPBE. On average rev-vdW-DF2 put the 7 from the gas 0.56 eV (77%) too low, the 5 splittings on the surface 0.29 eV (31%) too low and the 3 recombinations 0.28 eV (22%) too high. In rev-vdW-DF2, 29 differences between them of over 0.2 eV (0.87 on average) were 58% off, and 86% had the right sign. So rev-vdW-DF2 missed our pass mark (0.2 eV and 25%, with differences under 50% off and 85% right in sign). RPBE met it. Trends between faces are barely tested. No measured case had a halogen, a precursor or a large ligand, or was on Mo or a silicide.", "In all 26 whole reactions that were checked against tabulated enthalpies (of metal halides, carbonyls and RuO₄), all four methods put the way from the gaseous precursor to the film too far uphill, by a mean 1.6 to 1.9 eV a molecule (47% to 57% of the mean size). Their spread doesn't show this error, and how it's shared among the steps is unknown.", "A random 162 steps were searched again on PET-MAD alone, about three times as hard and from another seed. In rev-vdW-DF2 its top was over 0.1 eV lower (about 14% of a typical barrier) in 24, and that much higher in 11. Only 10 of the lower ones were converged saddles that lead to the products, and those were at most 0.5 eV lower.", "As a test of the program alone, VASP made r²SCAN+rVV10 single points on the same structures for 1099 steps of smaller fragments without spin. Its barriers differed from our DFT code's by a mean 0.004 eV (0.6% of their mean size), and by at most 0.03."], "outcome": "The top is a saddle that was converged on DFT's forces, with a negative curvature along its mode. DFT relaxations from its two sides gave the structures before and after it. Those could stop at 0.05 eV/Å, so either may be a shelf and no true minimum. It's the highest point of a path of several stages, not all of which DFT followed.", "top_above_the_reactants_eV": {"rev-vdW-DF2": 1.55, "r²SCAN+rVV10": 1.59, "optB88-vdW": 1.57, "RPBE": 1.52, "range": "0.07 eV, 4% of their mean size (0.04 eV without RPBE)"}, "reaction_energy_eV": {"rev-vdW-DF2": 1.17, "r²SCAN+rVV10": 1.19, "optB88-vdW": 1.37, "RPBE": 1.44, "range": "0.27 eV, 21% of their mean size (0.20 eV without RPBE)", "signs": "agree"}, "rates": {"about": "By transition-state theory, at kT/h over the highest in free energy of the top and the two sides, with no tunnelling, diffusion or count of equivalent paths. Where two fragments meet, a constant is per site, and is to be multiplied by both coverages. The adsorbate's atoms vibrate harmonically on a rigid slab, with imaginary modes and those under 50 cm⁻¹ raised to that, which understates the entropy of what is loosely bound.", "°C": [200, 300, 400], "forward": {"rev-vdW-DF2_zero_point_change_to_the_top_eV": -0.08, "rev-vdW-DF2_prefactor_over_the_top_at_300_°C_per_s": "1.6e+14", "log10_rate_constant_per_s": {"rev-vdW-DF2": [-1.5, 1.3, 3.3], "r²SCAN+rVV10": [-1.9, 1.0, 3.0], "optB88-vdW": [-1.8, 1.1, 3.1], "RPBE": [-1.7, 0.9, 2.8], "range": [0.4, 0.4, 0.5], "range_without_RPBE": [0.4, 0.3, 0.3]}}, "backward": {"rev-vdW-DF2_zero_point_change_to_the_top_eV": -0.01, "rev-vdW-DF2_prefactor_over_the_top_at_300_°C_per_s": "1.8e+14", "log10_rate_constant_per_s": {"rev-vdW-DF2": [10.3, 11.0, 11.5], "r²SCAN+rVV10": [10.1, 10.9, 11.4], "optB88-vdW": [12.1, 12.6, 12.9], "RPBE": [13.0, 13.1, 13.1], "range": [2.9, 2.2, 1.7], "range_without_RPBE": [2.0, 1.7, 1.5]}}}, "in_rev-vdW-DF2": {"apart": {"Al(N(CH3)2)(acac)*": "Al to 1 Al and 1 Rh; N to 1 Al", "Al(N(CH3)2)*": "Al to 2 Al and 2 Rh", "acac*": "O to 1 Al; C to 1 Rh (×2); O to 1 Al and 1 Rh"}, "along_the_path": {"before": {"eV_against_the_top_on_the_structures_mesh": -0.46, "parting_Al1–O15_Å": 1.81, "bonded": "Al to 2 Al and 2 Rh; O to 1 Al"}, "top": {"eV_against_the_top_on_the_structures_mesh": 0.0, "parting_Al1–O15_Å": 2.6, "bonded": "Al to 2 Al and 2 Rh; O to 1 Al (×2)"}, "after": {"eV_against_the_top_on_the_structures_mesh": -0.06, "parting_Al1–O15_Å": 3.14, "bonded": "Al to 2 Al and 2 Rh; O to 1 Al and 1 Rh; O to 1 Al"}}, "at_the_top": {"bonds_to_the_slab_Å": {"Al1–Rh(s)": [2.44, 2.46], "Al1–Al(s)": [2.82, 2.85], "O7–Al(s)": [1.83], "O15–Al(s)": [1.9]}, "own_bonds_Å": {"C2–C6": 1.5, "C6–O7": 1.29, "C6–C8": 1.4, "C8–C10": 1.4, "C10–C11": 1.5, "C10–O15": 1.3, "Al1–N20": 1.79, "C16–N20": 1.45, "N20–C21": 1.45}, "bader_charge_e": 0.08, "bader_charges_e": {"Al1": 1.87, "C2": 0.01, "C6": 0.74, "O7": -1.34, "C8": -0.03, "C10": 0.73, "C11": 0.01, "O15": -1.35, "C16": 0.36, "N20": -1.42, "C21": 0.35}, "work_function_eV": {"clean": 5.02, "with_it": 4.16}, "d_band_centre_of_the_bonded_atoms_when_clean_eV": -1.62, "largest_move_of_a_slab_atom_Å": 0.16, "wavenumbers_cm-1": "70i 30 34 41 44 63 76 78 111 122 134 143 156 170 172 184 211 243 249 257 282 360 375 426 484 515 614 624 650 790 928 941 972 995 1004 1010 1022 1058 1075 1121 1162 1181 1259 1261 1317 1342 1344 1395 1407 1408 1415 1419 1419 1425 1427 1449 1468 1489 1516 2848 2852 2881 2891 2914 2915 2970 2971 2975 2982 3048 3049 3110", "structure_Å": "Al1 0.00 0.00 1.83; C2 -5.08 0.68 3.66; H3 -5.95 0.93 3.03; H4 -5.22 1.09 4.67; H5 -5.03 -0.42 3.71; C6 -3.84 1.20 3.00; O7 -3.60 0.78 1.81; C8 -3.00 2.13 3.62; H9 -3.29 2.50 4.60; C10 -1.82 2.65 3.07; C11 -1.07 3.75 3.76; H12 -1.08 4.64 3.10; H13 -1.49 4.01 4.74; H14 -0.01 3.46 3.87; O15 -1.30 2.25 1.95; C16 0.90 0.47 4.50; H17 1.53 -0.22 5.10; H18 0.33 1.10 5.21; H19 1.59 1.13 3.94; N20 0.03 -0.25 3.59; C21 -0.88 -1.16 4.28; H22 -1.55 -0.62 4.98; H23 -1.51 -1.69 3.55; H24 -0.33 -1.92 4.86; Al(s) -1.25 1.85 0.10; Al(s) 1.25 -1.73 -0.06; Rh(s) -1.19 -0.81 -0.15; Rh(s) 1.20 0.89 -0.12; Al(s) -3.65 -0.01 0.15"}}, "notes": ["Whatever has over nine atoms other than H is in a wider cell than the rest. Each energy is taken against its own cell's clean slab."], "run_times": ["a search for a fragment's poses with the learned potential PET-MAD (136 atoms): 1,579 s on 16 vCPUs (Intel Xeon).", "a search for a step's saddles with the learned potential PET-MAD (136 atoms): 3,373 s on 16 vCPUs (AMD EPYC).", "rev-vdW-DF2 search for a saddle and its ends in our DFT code, with the learned potential PET-MAD choosing the steps, 2 runs (136 atoms): 872 to 2,417 s each on 16 vCPUs (AMD EPYC, Intel Xeon).", "rev-vdW-DF2 relaxation of a slab in our DFT code (112 atoms): 67 s on 16 vCPUs (AMD EPYC).", "rev-vdW-DF2 single point on a slab in our DFT code, with a search for lower electronic states, 3 runs (112 to 136 atoms): 44 to 496 s each on 16 vCPUs (AMD EPYC).", "r²SCAN+rVV10 single point on a slab in our DFT code, with a search for lower electronic states, 2 runs (112 to 136 atoms): 207 to 256 s each on 16 vCPUs (AMD EPYC).", "optB88-vdW single point on a slab in our DFT code, with a search for lower electronic states, 2 runs (112 to 136 atoms): 56 to 58 s each on 16 vCPUs (AMD EPYC).", "RPBE single point on a slab in our DFT code, with a search for lower electronic states, 2 runs (112 to 136 atoms): 36 to 45 s each on 16 vCPUs (AMD EPYC).", "searches for saddles and their ends with a learned potential, and not DFT (136 atoms): 26 s on one shared H100.", "rev-vdW-DF2 force constants of an adsorbate by finite differences in our DFT code, 4 runs (136 atoms): 968 to 3,251 s each on 16 vCPUs (AMD EPYC, Intel Xeon)."]}